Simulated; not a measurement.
{"formula": "CuAlS2", "space_group": "I-42d", "property": "self-trapping of a carrier as a small polaron", "of": {"carrier": "hole"}, "method": {"name": "r²SCAN supercell at one k-point, searched from several distortions in PBEsol, with the carrier's self-interaction avoided by taking its energy from an orbital of the distorted, neutral cell and its forces from a run with a twentieth of it", "program": "VASP 6.6.1, with our DFT code for the permittivities", "known_error": "In 34 cases in oxides and halides, of which only three were free holes, it agreed with measurement on whether a carrier traps itself."}, "notes": ["A starting distortion around a single atom was calculated for Cu and S, and for no other element.", "The remaining notes are on the crystal's structure and ground state.", "r²SCAN puts Cu's and Ag's filled d levels too high, so such a compound's gap is typically 0.6 to 1.1 eV too narrow, and can close."], "values": {"trapping_energy_eV": 0.0}, "structure": {"cell": {"a": 5.294, "c": 10.478}, "sites": [["Cu", "4a", 0, 0, 0], ["Al", "4b", 0, 0, 0.5], ["S", "8d", 0.2568, 0.25, 0.125]], "relaxed_in": "r²SCAN", "starting_structure": "a measured one from the Crystallography Open Database"}, "ground_state": {"method": "r²SCAN", "program": "our DFT code", "energy_above_hull_meV_per_atom": 0, "magnetic_order": "none"}, "notes_on_the_results": {"notes": ["The supercell has 48 atoms, and its images lie 9.9 Å apart. In that cell, at one mean-value k-point, away from Γ, VASP relaxed five starting distortions with PBEsol, in which none bound the hole, and then the likeliest of them with r²SCAN. In r²SCAN, at that k-point, the undistorted cell's highest filled orbital is 76% on Cu and 23% on S, counting only what lies within spheres about the atoms.", "No self-trapped hole was found. From the likeliest starting structure it spread too far to count as localised in both functionals, even when the forces that it exerts on the atoms were artificially increased. So the trapping energy is given as 0. A large polaron, wider than the cell, isn't ruled out."]}, "run_times": {"this_property": ["Our DFT code, r²SCAN single point (8 atoms, 75 k-points): 2 s on 4 vCPUs (AMD EPYC).", "Our DFT code, r²SCAN DFPT Γ-point phonons, permittivity and Born charges with their ground state (8 atoms, 5×5×5 k-mesh, 6×6×6 k-mesh for the field's response in a reduced basis): 66 s on 16 vCPUs (AMD EPYC).", "pydefect, finite-size charge corrections: 2 s on 4 vCPUs (Intel Xeon)."]}}